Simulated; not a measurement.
{"fragment": "MoO2(acac)2", "formula": "MoC10H14O6", "covered_by": "B*, 42 in the cell, or 24.0 a nm²", "abbreviations": {"acac": "acetylacetonate, C5H7O2"}, "face": "Mo(110)", "about": "Part of a network of reactions for the thermal atomic layer deposition of Mo on itself. The slab was cut from the crystal at rev-vdW-DF2's lattice (a = 3.149 Å), and is 6.7 Å thick, with its lowest 50% of atoms held. In rev-vdW-DF2's tests of this slab with Cl, CO and an adatom, a finer k-mesh than the energies' moved an energy of adsorption by up to 0.03 eV (1.5%), a wider cell (where the site was the same) by 0.02 eV (0.8%), and more held layers by 0.02 eV (0.9%), where the percentages are of those energies' mean size. ", "method": "Plane-wave PAW DFT in our DFT code. rev-vdW-DF2 made the structures and vibrations, from starts that learned potentials proposed, and r²SCAN+rVV10, optB88-vdW and RPBE are single points on those structures. optB88-vdW is close kin to rev-vdW-DF2, so their agreement shows little. RPBE has no dispersion, so it binds large fragments too weakly, to the slab and to each other. A star marks what is adsorbed. Energies are electronic, with no zero-point energy unless they say so. PET-MAD ran with D3 dispersion. The slab is Mo100, with its lowest 50 atoms held, in a cell of 1.75 nm² by 30 Å, with a dipole correction. Its k-mesh is 2×2 shifted for structures and 3×3 for energies, which are extrapolated from a Gaussian smearing of 0.2 eV. Each energy had a search for lower electronic states. rev-vdW-DF2's also tested for a magnet, and the other methods have spin only where it found one. In a bond or a structure the slab's atoms are marked (s) and the layer's (l), and z is from the slab's highest atom under the layer alone. Atoms count as bonded within 1.22 times the sum of their covalent radii plus 0.1 Å, and hollows of different stacking aren't told apart. Wavenumbers are with the slab held still, so by the reduced mass the stretch of a bond to one of its atoms is too low, by up to about half where that atom is much the lighter. The layer is held still too, so the stretch of a heavy atom's bond to one of its light atoms can be several times too low. The layer serves as the surface. Its atoms stay near their places in the lowest arrangement found in which all touch the slab, and none of the slab's moves by over about 1.8 Å. Each energy is taken against that layer alone. Whatever the equation names is added to the whole layer. Whether such a layer would form, or last at a process's temperature, isn't tested here.", "the_layer_alone_in_rev-vdW-DF2": {"copies_by_their_bonds": {"B to 3 Mo": 34, "B to 4 Mo": 5, "B to 1 Mo": 3}, "contacts_of_bonding_length_between_copies": {"B–B": 69}}, "known_errors": ["Against 9 binding energies of H, O and small molecules on Ru, Rh and Ir, derived from measurements, the mean absolute error was 0.33 eV (29% of the mean size) in rev-vdW-DF2, 0.49 (43%) in r²SCAN+rVV10, 0.33 (29%) in optB88-vdW and 0.29 (25%) in RPBE. In rev-vdW-DF2, all of them were too strong. RPBE's error is mostly that of NH₃ and two alkanes, which it binds too weakly or not at all. In rev-vdW-DF2, 7 differences between them of over 0.2 eV (0.61 on average) were 25% off, and 100% had the right sign. So rev-vdW-DF2 missed our pass mark (0.2 eV and 25%, with differences under 50% off and 85% right in sign). Trends between faces are barely tested. No measured case had a halogen, a precursor or a large ligand, or was on Mo or a compound.", "In all 26 whole reactions that were checked against tabulated enthalpies (of metal halides, carbonyls and RuO₄), all four methods put the way from the gaseous precursor to the film too far uphill, by a mean 1.6 to 1.9 eV a molecule (47% to 57% of the mean size). Their spread doesn't show this error, and how it's shared among the steps is unknown.", "That check is of clean faces. Among spectators only two values were checked, water's binding among O on Ru and CO's barrier to burning among O on Rh (with 0.44 of a layer, against the measured 0.5), and the mean absolute error was 0.18 eV (20% of the mean size) in rev-vdW-DF2, 0.33 (37%) in r²SCAN+rVV10, 0.18 (21%) in optB88-vdW and 0.27 (30%) in RPBE. These are too few for a pass.", "A lower arrangement may exist. A fragment that is no step's reactant has seldom had such a start.", "Of 161 random states and tops on covered faces, a search twice as long from another seed found one lower by over 0.1 eV for 29 (18%), by 1.12 eV at most, and only a higher one for 25. It found one for 1 of the 2 that had none.", "In 14 random cases with no spin in the narrower cells, VASP's r²SCAN+rVV10 gave the saddles' heights over their two ends within 0.008 eV of this program's on average (1.0% of their mean size), and 0.04 eV at worst."], "search": "The learned potential PET-MAD relaxed 112 starts, and then 96 changes to the lowest. The starts brought the free molecule down onto the layer, so a lower form may lie behind a barrier. Another learned potential relaxed the lowest again, with more starts. DFT relaxed 4 of the proposed structures.", "reaction": "MoO2(acac)2(g) → MoO2(acac)2*", "its_energy_eV": {"covered": {"rev-vdW-DF2": -2.97, "r²SCAN+rVV10": -3.2, "optB88-vdW": -3.16, "RPBE": -1.21, "range": "1.99 eV, 76% of their mean size (0.23 eV without RPBE)", "signs": "agree"}, "clean": {"rev-vdW-DF2": -6.0, "r²SCAN+rVV10": -6.67, "optB88-vdW": -5.95, "RPBE": -2.74}}, "rise_from_the_clean_face_eV": {"rev-vdW-DF2": 3.03, "r²SCAN+rVV10": 3.47, "optB88-vdW": 2.8, "RPBE": 1.53, "range": "1.94 eV, 72% of their mean size (0.67 eV without RPBE)", "signs": "agree"}, "in_rev-vdW-DF2": {"bonded": "C to 1 B; O to 1 B", "bonded_on_the_clean_face": "Mo to 4 Mo; C to 1 Mo (×2); C to 3 Mo; H to 1 Mo; O to 1 Mo; O to 3 Mo (×2)", "bonds_to_the_slab_Å": {"C8–B(l)": [1.72], "O31–B(l)": [1.38]}, "own_bonds_Å": {"C2–C6": 1.49, "Mo1–O7": 2.06, "C6–O7": 1.26, "C6–C8": 1.47, "C8–C10": 1.48, "C10–C11": 1.49, "Mo1–O15": 2.27, "C10–O15": 1.25, "C16–C20": 1.49, "Mo1–O21": 2.02, "C20–O21": 1.29, "C20–C22": 1.4, "C22–C24": 1.4, "C24–C25": 1.5, "Mo1–O29": 2.08, "C24–O29": 1.29, "Mo1–O30": 1.68, "Mo1–O31": 1.89}, "bader_charge_e": -0.65, "bader_charges_e": {"Mo1": 2.48, "C2": 0.01, "C6": 0.82, "O7": -1.13, "C8": -0.38, "C10": 0.87, "C11": -0.01, "O15": -1.16, "C16": 0.01, "C20": 0.73, "O21": -1.1, "C22": -0.03, "C24": 0.74, "C25": 0.02, "O29": -1.13, "O30": -0.73, "O31": -1.28}, "work_function_eV": {"the_layer_alone": 5.47, "with_it": 4.23}, "moment_of_the_cell_μB": 0.79, "structure_Å": "Mo1 0.00 0.00 5.41; C2 3.20 3.00 5.00; H3 3.41 3.87 4.37; H4 3.94 2.21 4.80; H5 3.29 3.29 6.06; C6 1.82 2.47 4.77; O7 1.59 1.29 5.15; C8 0.82 3.36 4.15; H9 0.97 4.39 4.50; C10 -0.59 2.92 4.20; C11 -1.66 3.97 4.22; H12 -2.64 3.52 4.02; H13 -1.45 4.77 3.49; H14 -1.65 4.44 5.21; O15 -0.91 1.71 4.22; C16 -4.20 -0.82 4.89; H17 -4.25 -0.49 3.83; H18 -5.14 -0.54 5.38; H19 -4.09 -1.91 4.87; C20 -3.01 -0.18 5.53; O21 -1.88 -0.71 5.19; C22 -3.15 0.90 6.40; H23 -4.16 1.23 6.64; C24 -2.08 1.55 7.03; C25 -2.34 2.62 8.06; H26 -1.77 3.53 7.80; H27 -1.96 2.27 9.03; H28 -3.40 2.86 8.15; O29 -0.84 1.30 6.81; O30 0.69 -0.96 6.60; O31 0.38 -0.93 3.82; B(l) 1.11 3.49 2.46; B(l) 0.32 -1.04 2.45"}, "notes": ["MoO2(acac)2* is bound differently on the clean face (Mo to 4 Mo; C to 1 Mo (×2); C to 3 Mo; H to 1 Mo; O to 1 Mo; O to 3 Mo (×2)), so the two faces' values are of unlike states."], "doubts": ["Some of these results are doubtful; see the notes after them."], "notes_on_the_results": {"doubts": ["In MoO2(acac)2* one Mo–O bond is 2.27 Å, against another's 1.68, so that ligand has nearly left.", "In rev-vdW-DF2 1 of 4 starts of MoO2(acac)2* on the clean face didn't stay as they were. The lowest of those became MoO(acac)2* + O*, 0.04 eV below the given state, which may be short-lived."]}, "run_times": ["a search for a fragment's layers with the learned potential PET-MAD (142 atoms): 2,885 s on 16 vCPUs (AMD EPYC).", "anneals by molecular dynamics, and relaxations with a learned potential, and not DFT (142 atoms): 61 s on one shared H100.", "relaxations with a learned potential, and not DFT, 2 runs (142 to 173 atoms): 2 to 67 s each on one shared H100.", "rev-vdW-DF2 relaxation of a slab in our DFT code, 8 runs (142 to 173 atoms): 243 to 3,104 s each on 16 vCPUs (AMD EPYC).", "rev-vdW-DF2 single point on a slab in our DFT code, with a search for lower electronic states, 2 runs (142 atoms): 94 to 507 s each on 16 vCPUs (AMD EPYC).", "a search for a fragment's poses with the learned potential PET-MAD (173 atoms): 2,601 s on 16 vCPUs (AMD EPYC).", "a run of our DFT code that needed more memory (142 atoms): 271 s on 16 vCPUs (AMD EPYC).", "rev-vdW-DF2 single point on a slab in our DFT code, with a search for lower electronic states, 2 runs (142 to 173 atoms): 409 to 750 s each on 32 vCPUs (AMD EPYC).", "r²SCAN+rVV10 single point on a slab in our DFT code, with a search for lower electronic states (142 atoms): 440 s on 16 vCPUs (AMD EPYC).", "optB88-vdW single point on a slab in our DFT code, with a search for lower electronic states (142 atoms): 183 s on 16 vCPUs (AMD EPYC).", "RPBE single point on a slab in our DFT code, with a search for lower electronic states (142 atoms): 192 s on 16 vCPUs (AMD EPYC).", "rev-vdW-DF2 force constants of an adsorbate by finite differences in our DFT code, 6 runs (173 atoms): 2,580 to 15,445 s each on 16 vCPUs (AMD EPYC, Intel Xeon).", "r²SCAN+rVV10 single point on a slab in our DFT code, with a search for lower electronic states (173 atoms): 696 s on 32 vCPUs (AMD EPYC).", "optB88-vdW single point on a slab in our DFT code, with a search for lower electronic states (173 atoms): 424 s on 32 vCPUs (AMD EPYC).", "RPBE single point on a slab in our DFT code, with a search for lower electronic states (173 atoms): 531 s on 32 vCPUs (AMD EPYC)."]}